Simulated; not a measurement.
{"formula": "Ti3GaC2", "space_group": "P6_3/mmc", "property": "barrier to an atom's migration", "of": {"atom": "Ti", "mechanism": "interstitial", "path": "the easiest"}, "method": {"name": "a search for hops in the learned potential PET-MAD, which gave no path to be calculated in r²SCAN", "program": "UPET 0.3.1 and ASE 3.30", "known_error": "For self-interstitials in our tests, plain r²SCAN was within 0.06 eV of the measured barrier in four pure metals, and 0.8 eV above it in platinum."}, "notes": ["The search ran in the learned potential PET-MAD, in a supercell of 108 atoms that repeats every 9.2 Å, with the crystal's lattice held. The interstitial and its saddles were then relaxed again in a cell of 324 atoms (16.0 Å), whose energies are given.", "Within one search, any second potential only recalculates the energies, with no atom moved, and its figures aren't given here."], "values": {"barrier_eV": null}, "structure": {"cell": {"a": 3.078, "c": 18.25}, "sites": [["Ti", "2a", 0, 0, 0], ["Ti", "4f", "1/3", "2/3", 0.1296], ["Ga", "2b", 0, 0, 0.25], ["C", "4f", "1/3", "2/3", 0.5709]], "relaxed_in": "r²SCAN", "starting_structure": "a calculated one from the Materials Cloud three-dimensional crystals database, as copied in the data set Massive Atomic Diversity"}, "ground_state": {"method": "r²SCAN", "program": "dft", "energy_above_hull_meV_per_atom": 0, "magnetic_order": "none"}, "notes_on_the_results": {"notes": ["No barrier is given, since in the learned potential PET-MAD the extra Ti takes a site of Ga and pushes that atom out, which would then move on in its place.", "The interstitial is at (0.07, 0.14, 0.25), with 5 Ga at 2.55 to 2.92 Å, 1 more Ga at 3.46 Å and 6 C at 3.70 to 3.98 Å (2 atoms of Ga have moved up to 2.2 Å).", "Energies are counted from the interstitial's lowest form. The hop is one of 3.08 Å along a, with its saddle at 0.69 eV (0.94 in the smaller cell).", "As the potential relaxes them, without DFT, the hops that it followed to a saddle cross the crystal in the ab plane at 0.69 eV, which fails a check and may be far off. That figure doesn't count as a value. As the potential relaxes it, a form of the interstitial has equivalent places 0.6 Å apart, which the search counts as one. No saddle was sought for the step between them, so if the path needs that step, the barrier may be higher. Every barrier, place, length and energy here, but the perfect crystal's, comes from structures that the learned potential relaxed and DFT didn't."]}, "run_times": {"this_property": ["The learned potential PET-MAD, relaxations and nudged elastic bands for an interstitial's hops (109 atoms, at least 1 path, minima and saddles relaxed again with 325 atoms): 9.3 min on 16 vCPUs (AMD EPYC)."]}}